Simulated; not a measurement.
{"formula": "FePd3Pt4", "space_group": "I4/mmm", "property": "surface energy and work function", "of": {"face": "(1 0 1)", "termination": "half a plane of Fe, with Pt at 0.46 Å beneath it as cut"}, "method": {"name": "r²SCAN on a slab", "program": "dft", "known_error": "In our r²SCAN tests on four faces of Fe and Ni, work functions were 0.25 to 1.0 eV too low, and Fe's mean surface energy matched measurement; other magnets' are untested."}, "notes": ["The slab was started in the crystal's magnetic order, and no other was tried at the face.", "The surface stress is rough: in our test on one face of a metal, it went from 0.8 to 1.9 N/m with the mesh and the thickness.", "The moments are sizes, for each element's outermost atoms, however deep those lie. Each is within a sphere whose radius is about 0.4 of its atom's shortest bond, so a change in that bond at the face changes the value by that alone.", "The cut leaves half of one plane on each side, and a face that ends in a whole plane can have very different values.", "The slab is bare and stoichiometric. A learned potential (PET-OMat) chose its cut and starting positions, from which r²SCAN relaxed it. A reconstruction may have been missed, and no other thickness was tried.", "The values leave out spin–orbit coupling.", "The remaining notes are on the crystal's structure and ground state.", "r²SCAN puts the magnetic metals Cr, Fe and Co too low in energy beside many of their compounds, so one that has been made can seem unstable, most of all where that element is among its competing phases.", "r²SCAN can give a metal moments that are too large, or that the real one lacks, and can choose the wrong order."], "structure": {"cell": {"a": 3.897, "c": 15.632}, "sites": [["Fe", "2a", 0, 0, 0], ["Pd", "2b", 0, 0, 0.5], ["Pd", "4e", 0, 0, 0.2521], ["Pt", "8g", 0, 0.5, 0.1205]], "relaxed_in": "r²SCAN", "starting_structure": "a calculated one from the Alexandria database", "slab": {"atoms": 48, "thickness_A": 11.3, "surface_cell": {"a": 3.9, "b": 16.11, "gamma": 90.0}}}, "values": {"surface_energy_J_per_m2": 2.13, "work_function_eV": 4.95, "tensile_surface_stress_averaged_over_directions_N_per_m": 2.0, "outer_atoms_move_out_from_slab_middle_A": {"Fe": -0.27}, "moment_within_spheres_of_topmost_atoms_μB": {"Fe": 3.54, "Pt": 0.32, "Pd": 0.17}, "their_moment_within_spheres_in_the_crystal_μB": {"Fe": 3.57, "Pt": 0.42, "Pd": 0.35}}, "ground_state": {"method": "r²SCAN", "program": "dft", "energy_above_hull_meV_per_atom": 2, "magnetic_order": "ferromagnetic"}, "notes_on_the_results": {"notes": ["The cut breaks 19.1 Pd–Pt (2.71 to 2.83 Å), 12.7 Fe–Pt (2.71 Å), 12.7 Pt–Pt (2.76 Å), 6.4 Fe–Pd (2.76 Å) and 6.4 Pd–Pd (2.76 Å) bonds per nm², for the two new faces together.", "Another cut of this face gives 2.14 J/m², as the mean of its two sides.", "Another cut of this face gives 2.12 J/m², as the mean of its two sides."]}, "run_times": {"this_property": ["The learned potential PET-OMat, first guess at the structure, which DFT may not use (8 atoms): 10 s on 4 vCPUs (AMD EPYC).", "The learned potential PET-OMat, screening and relaxations of candidate slabs, 3 runs (at most 96 atoms): from 29 s (1 face) to 2.4 min (14 faces) on 16 vCPUs, summing to 3.5 min.", "r²SCAN relaxation in a fixed cell, 5 runs (spin-polarised, cell with vacuum): from 77 s (16 atoms, 100 k-points, 5 steps) to 8.1 min (48 atoms, 25 k-points, 4 steps) on 16 vCPUs (Intel Xeon), summing to 20 min.", "r²SCAN single point, 10 runs (spin-polarised): from 43 s (16 atoms, 196 k-points, cell with vacuum) to 10 min (40 atoms, 60 k-points, cell with vacuum) on 16 vCPUs, summing to 42 min.", "Together these used 18 vCPU-hours.", "These runs were for 5 cuts of its faces together."]}}